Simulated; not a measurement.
{"formula": "InGaO3", "space_group": "P6_3/mmc", "property": "barrier to an ion's migration", "of": {"ion": "O", "charge": -2, "mechanism": "vacancy", "path": "the easiest that leads in all three directions"}, "method": {"name": "r²SCAN in a supercell, on paths from nudged elastic bands in the learned potential PET-MAD", "program": "The DFT code, with UPET 0.3.1 and ASE 3.30 for the paths", "known_error": "For doubly charged ions in crystals without moments we have compared only four barriers with measurements, which plain r²SCAN missed by 0.1 to 0.3 eV, three of them too low."}, "notes": ["The barrier is the least energy, above the lowest form of one isolated vacancy, at which the hops that were found join into one network in three directions. The energy to make the vacancy, its binding to other defects, and zero-point motion are left out.", "The supercell has 90 atoms and repeats every 10.0 Å, with the crystal's lattice held. The vacancy is made by removing O²⁻, against a uniform background charge, so no polaron goes with it.", "An element's sites are numbered in the order in which the structure lists them.", "Fixed settings of the search for hops, unless a run says otherwise: BFGS relaxes the defect's forms to 0.015 eV/Å or for 150 steps, whichever comes first. A band starts with 5 to 9 images between its ends, and has springs of 1 eV/Å² and the improved tangent. FIRE moves it to 0.3 eV/Å or for 25 steps, and then, with its top image climbing and looser limits for the others, to 0.04 eV/Å or for 80 steps. A band that passes a resting place is split there. A top image that hasn't settled is then moved on its own, by BFGS. A hop is given up if its ends relax to other places, if over 0.12 eV/Å is left on its top image, or if an atom jumps over 2.2 Å between images. In a larger cell BFGS relaxes each form and saddle to 0.01 eV/Å or for 110 steps, with a saddle kept from moving along its band. Any band still running 120 minutes into the search is stopped, and so is any relaxation at 180 minutes.", "Fixed settings of DFT's correction of a hop: it takes up to 10 quasi-Newton steps, which start from the potential's force constants and move no atom over 0.2 Å. They end once the next is predicted to change the energy by under 0.02 eV, or 0.06 after the last that is allowed, and that change is added. A saddle whose first forces reach 0.15 eV/Å (rms) is also tested by a step off it, if any step is left.", "The remaining notes are on the crystal's structure and ground state.", "The gap of an oxide of Zn, Cd, In or tetravalent Sn in r²SCAN is often half the real one."], "caution": "Some of these results are doubtful; see the notes after them.", "structure": {"cell": {"a": 3.321, "c": 12.046}, "sites": [["In", "2a", 0, 0, 0], ["Ga", "2c", "1/3", "2/3", 0.25], ["O", "2b", 0, 0, 0.25], ["O", "4f", "1/3", "2/3", 0.0875]], "relaxed_in": "r²SCAN", "starting_structure": "a measured one from the Crystallography Open Database"}, "values": {"barrier_in_all_three_directions_eV": 1.42, "hops_calculated_in_DFT": [{"between": "O2 and O2", "length_Å": 2.85, "direction": "along ⟨2 −2 1⟩", "saddle_above_the_lowest_form_eV": 1.35}, {"between": "O2 and O1", "length_Å": 2.74, "direction": "along ⟨2 −2 1⟩", "saddle_above_the_lowest_form_eV": 1.42}], "neighbours_of_the_moving_ion": {"at_the_limiting_saddle": "1 Ga at 1.77 Å and 1 In at 2.08 Å", "nearest_other_atom_there": "O at 2.76 Å", "nearest_Ga_there_had_they_not_moved": "1.52 Å", "nearest_Ga_when_it_is_on_its_lattice_site": "3 at 1.92 Å"}, "by_the_learned_potential_alone": {"barrier_in_all_three_directions_without_size_correction_eV": 1.57, "energies_along_the_limiting_hop_without_size_correction_eV": [0.0, 0.19, 0.77, 1.35, 1.57, 1.21, 0.9], "limiting_hop_bows_by_Å": 0.1}}, "ground_state": {"method": "r²SCAN", "program": "dft", "energy_above_hull_meV_per_atom": 0, "magnetic_order": "none"}, "notes_on_the_results": {"notes": ["The potential's own values and the neighbours at the saddle come from structures that the learned potential PET-MAD relaxed and DFT didn't. The potential was trained on r²SCAN, and has no notion of charge.", "As the potential relaxes it in this supercell, without DFT, the vacancy is lowest at O2. It is 0.90 eV higher at O1.", "For the lowest vacancy, the limiting saddle and the other saddle, DFT's energy is that of a structure which the potential relaxed and DFT didn't, since DFT's forces on it were already small.", "The barrier isn't corrected for the strain between the defect and its periodic copies, which is often worth 0.1 eV. The potential's correction, from a cell of 270 atoms (15.6 Å), wasn't applied, since its energies, on structures that it relaxed and DFT didn't, shift there against each other by up to 0.17 eV, which for an anion's vacancy may come from a change of its charge in the potential, and not from strain.", "On the potential's vacancy and saddle, r²SCAN found forces of 0.07 eV/Å (rms), so small that the energy to be gained by relaxing was only estimated.", "The easiest path, which crosses the crystal in the ab plane, takes 1.35 eV, by a calculation that rests partly on structures which only the potential relaxed.", "The saddle that limits the potential's easiest path in the larger cell lies there at 1.27 eV, against 1.44 eV in the supercell, so the cell's size may matter more than usual.", "In the supercell the potential has 1.44 eV for the saddle that limits its own easiest path, and on the same structures, with no atom moved, a second potential, PET-OMat, has 1.43 eV.", "The search follows a limited number of forms and hops, and can miss a lower path. Of 5 candidate hops, 4 were followed to a saddle."]}, "run_times": {"this_property": ["The learned potential PET-MAD, relaxations and nudged elastic bands for a vacancy's hops (89 atoms, at least 4 paths, minima and saddles relaxed again with 269 atoms): 5.7 min on 16 vCPUs (AMD EPYC).", "The learned potential PET-MAD, finite-difference Hessian to precondition DFT's steps, 3 runs (89 atoms): 59 to 66 s each on 4 vCPUs (Intel Xeon), summing to 3.1 min.", "r²SCAN single point, 3 runs (89 atoms, 1 k-point, charged cell): 40 to 53 s each on 4 vCPUs (AMD EPYC), summing to 2.3 min.", "Together these used 1.9 vCPU-hours."]}}